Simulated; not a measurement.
{"formula": "AgCrSnSe2S2", "space_group": "Imm2", "property": "shifts of the vibrations at Γ with pressure", "method": {"name": "harmonic modes at Γ, from force constants by displacements in r²SCAN, in cells with 2% less and more volume, with the shape and atoms relaxed, in the same magnetic order", "program": "The DFT code, with our own scripts for the modes and their slopes", "known_error": "We haven't tested a magnet's slopes against measurement, but in 14 insulators without moments, half of 62 measured slopes, all under 10 cm⁻¹ per GPa, were met within 0.4."}, "notes": ["A Grüneisen parameter is −d ln ν/d ln V, and a slope is that times the frequency over the bulk modulus, both at zero pressure and 0 K.", "In our tests, two codes' Grüneisen parameters differed by up to 0.15 for lines above 170 cm⁻¹, and mostly by up to 0.4 for those from 90 to 150, and none under 90 was compared. For a line near 90 cm⁻¹ that pressure softens fast, they were −5.9 and −4.4.", "Polar modes are taken at their transverse frequencies.", "The values leave out spin–orbit coupling.", "The remaining notes are on the crystal's structure and ground state.", "r²SCAN can choose the wrong magnetic order, or give one to a crystal that really has none."], "caution": "The crystal's structure or ground state is in some doubt; see the notes after the results.", "structure": {"cell": {"a": 7.512, "b": 7.753, "c": 10.698}, "sites": [["Ag", "2a", 0, 0, 0], ["Ag", "2b", 0, 0.5, 0.2834], ["Cr", "4c", 0.2411, 0, 0.3981], ["Sn", "4d", 0, 0.2444, 0.6402], ["Se", "4c", 0.2554, 0, 0.1595], ["Se", "4d", 0, 0.2854, 0.8897], ["S", "4c", 0.2367, 0, 0.6271], ["S", "4d", 0, 0.2139, 0.4013]], "relaxed_in": "r²SCAN", "starting_structure": "a calculated one from the Materials Project"}, "values": {"highest_mode_slope_cm-1_per_GPa": 6.5, "highest_mode_gruneisen_parameter": 1.34, "least_gruneisen_parameter_of_modes_from_50_cm-1": -0.9, "modes": [{"frequency_cm-1": 62, "symmetry": "A2", "allowed_in": "Raman", "gruneisen_parameter": -0.9, "slope_cm-1_per_GPa": -0.8, "kinetic_energy_and_motion": "Sn 66%, Se 27%"}, {"frequency_cm-1": 64, "symmetry": "B1", "allowed_in": "Raman and infrared", "gruneisen_parameter": 1.9, "slope_cm-1_per_GPa": 1.8, "kinetic_energy_and_motion": "Ag 89%"}, {"frequency_cm-1": 67, "symmetry": "A1", "allowed_in": "Raman and infrared", "gruneisen_parameter": 2.2, "slope_cm-1_per_GPa": 2.1, "kinetic_energy_and_motion": "Ag 78%"}, {"frequency_cm-1": 67, "symmetry": "B2", "allowed_in": "Raman and infrared", "gruneisen_parameter": 0.7, "slope_cm-1_per_GPa": 0.7, "kinetic_energy_and_motion": "Ag 41%, Sn 36%, Se 17%"}, {"frequency_cm-1": 69, "symmetry": "B2", "allowed_in": "Raman and infrared", "gruneisen_parameter": 0.7, "slope_cm-1_per_GPa": 0.7, "kinetic_energy_and_motion": "Sn 40%, Ag 27%, Se 24%"}, {"frequency_cm-1": 71, "symmetry": "B1", "allowed_in": "Raman and infrared", "gruneisen_parameter": 0.0, "slope_cm-1_per_GPa": 0.0, "kinetic_energy_and_motion": "Ag 66%, Se 19%"}, {"frequency_cm-1": 74, "symmetry": "A1", "allowed_in": "Raman and infrared", "gruneisen_parameter": 0.7, "slope_cm-1_per_GPa": 0.7, "kinetic_energy_and_motion": "Ag 70%, Se 17%"}, {"frequency_cm-1": 78, "symmetry": "B2", "allowed_in": "Raman and infrared", "gruneisen_parameter": 1.6, "slope_cm-1_per_GPa": 1.8, "kinetic_energy_and_motion": "Ag 67%, Se 17%"}, {"frequency_cm-1": 84, "symmetry": "B1", "allowed_in": "Raman and infrared", "gruneisen_parameter": -0.4, "slope_cm-1_per_GPa": -0.5, "kinetic_energy_and_motion": "Se 49%, Cr 23%"}, {"frequency_cm-1": 121, "symmetry": "A1", "allowed_in": "Raman and infrared", "gruneisen_parameter": 0.3, "slope_cm-1_per_GPa": 0.5, "kinetic_energy_and_motion": "Sn 54%, Se 30%"}, {"frequency_cm-1": 124, "symmetry": "A2", "allowed_in": "Raman", "gruneisen_parameter": 0.8, "slope_cm-1_per_GPa": 1.4, "kinetic_energy_and_motion": "Se 65%, Sn 20%"}, {"frequency_cm-1": 145, "symmetry": "B2", "allowed_in": "Raman and infrared", "gruneisen_parameter": 1.3, "slope_cm-1_per_GPa": 2.8, "kinetic_energy_and_motion": "Se 72%, Sn 20%"}, {"frequency_cm-1": 149, "symmetry": "A2", "allowed_in": "Raman", "gruneisen_parameter": 1.0, "slope_cm-1_per_GPa": 2.1, "kinetic_energy_and_motion": "Se 76%"}, {"frequency_cm-1": 158, "symmetry": "B1", "allowed_in": "Raman and infrared", "gruneisen_parameter": 1.2, "slope_cm-1_per_GPa": 2.7, "kinetic_energy_and_motion": "Se 51%, Sn 31%"}, {"frequency_cm-1": 164, "symmetry": "A1", "allowed_in": "Raman and infrared", "gruneisen_parameter": 1.4, "slope_cm-1_per_GPa": 3.2, "kinetic_energy_and_motion": "Se 52%, Sn 32%"}, {"frequency_cm-1": 167, "symmetry": "B2", "allowed_in": "Raman and infrared", "gruneisen_parameter": 2.0, "slope_cm-1_per_GPa": 4.8, "kinetic_energy_and_motion": "Sn 42%, Ag 22%, Se 21%"}, {"frequency_cm-1": 172, "symmetry": "A1", "allowed_in": "Raman and infrared", "gruneisen_parameter": 1.43, "slope_cm-1_per_GPa": 3.5, "kinetic_energy_and_motion": "Se 48%, Sn 35%"}, {"frequency_cm-1": 177, "symmetry": "B1", "allowed_in": "Raman and infrared", "gruneisen_parameter": 1.24, "slope_cm-1_per_GPa": 3.1, "kinetic_energy_and_motion": "Se 40%, S 33%, Cr 21%"}, {"frequency_cm-1": 182, "symmetry": "A2", "allowed_in": "Raman", "gruneisen_parameter": 1.34, "slope_cm-1_per_GPa": 3.5, "kinetic_energy_and_motion": "S 43%, Cr 30%, Se 24%"}, {"frequency_cm-1": 187, "symmetry": "B2", "allowed_in": "Raman and infrared", "gruneisen_parameter": 1.62, "slope_cm-1_per_GPa": 4.3, "kinetic_energy_and_motion": "Se 46%, S 29%, Cr 19%"}, {"frequency_cm-1": 190, "symmetry": "A1", "allowed_in": "Raman and infrared", "gruneisen_parameter": 1.44, "slope_cm-1_per_GPa": 3.9, "kinetic_energy_and_motion": "Se 47%, S 26%, Cr 22%"}, {"frequency_cm-1": 194, "symmetry": "B1", "allowed_in": "Raman and infrared", "gruneisen_parameter": 1.52, "slope_cm-1_per_GPa": 4.2, "kinetic_energy_and_motion": "Se 56%, S 22%"}, {"frequency_cm-1": 213, "symmetry": "A1", "allowed_in": "Raman and infrared", "gruneisen_parameter": 1.61, "slope_cm-1_per_GPa": 4.9, "kinetic_energy_and_motion": "Se 58%, S 21%; stretches Ag–Se"}, {"frequency_cm-1": 220, "symmetry": "B2", "allowed_in": "Raman and infrared", "gruneisen_parameter": 1.65, "slope_cm-1_per_GPa": 5.2, "kinetic_energy_and_motion": "S 61%, Se 24%"}, {"frequency_cm-1": 229, "symmetry": "B1", "allowed_in": "Raman and infrared", "gruneisen_parameter": 1.38, "slope_cm-1_per_GPa": 4.5, "kinetic_energy_and_motion": "S 39%, Se 33%"}, {"frequency_cm-1": 230, "symmetry": "B2", "allowed_in": "Raman and infrared", "gruneisen_parameter": 1.8, "slope_cm-1_per_GPa": 5.9, "kinetic_energy_and_motion": "S 41%, Se 40%"}, {"frequency_cm-1": 233, "symmetry": "A1", "allowed_in": "Raman and infrared", "gruneisen_parameter": 1.29, "slope_cm-1_per_GPa": 4.3, "kinetic_energy_and_motion": "Se 77%"}, {"frequency_cm-1": 239, "symmetry": "A2", "allowed_in": "Raman", "gruneisen_parameter": 1.07, "slope_cm-1_per_GPa": 3.7, "kinetic_energy_and_motion": "S 71%, Cr 18%"}, {"frequency_cm-1": 244, "symmetry": "B1", "allowed_in": "Raman and infrared", "gruneisen_parameter": 1.41, "slope_cm-1_per_GPa": 4.9, "kinetic_energy_and_motion": "S 49%, Cr 41%"}, {"frequency_cm-1": 256, "symmetry": "A2", "allowed_in": "Raman", "gruneisen_parameter": 1.72, "slope_cm-1_per_GPa": 6.3, "kinetic_energy_and_motion": "S 65%, Cr 31%; stretches Cr–S"}, {"frequency_cm-1": 258, "symmetry": "A1", "allowed_in": "Raman and infrared", "gruneisen_parameter": 1.3, "slope_cm-1_per_GPa": 4.8, "kinetic_energy_and_motion": "S 85%"}, {"frequency_cm-1": 260, "symmetry": "A1", "allowed_in": "Raman and infrared", "gruneisen_parameter": 1.38, "slope_cm-1_per_GPa": 5.1, "kinetic_energy_and_motion": "S 36%, Cr 29%, Se 23%"}, {"frequency_cm-1": 274, "symmetry": "B1", "allowed_in": "Raman and infrared", "gruneisen_parameter": 1.54, "slope_cm-1_per_GPa": 6.0, "kinetic_energy_and_motion": "S 59%, Cr 38%; stretches Cr–S"}, {"frequency_cm-1": 279, "symmetry": "B2", "allowed_in": "Raman and infrared", "gruneisen_parameter": 1.1, "slope_cm-1_per_GPa": 4.4, "kinetic_energy_and_motion": "S 66%, Cr 27%"}, {"frequency_cm-1": 281, "symmetry": "A1", "allowed_in": "Raman and infrared", "gruneisen_parameter": 1.4, "slope_cm-1_per_GPa": 5.6, "kinetic_energy_and_motion": "Cr 56%, S 42%; stretches Cr–S"}, {"frequency_cm-1": 304, "symmetry": "B1", "allowed_in": "Raman and infrared", "gruneisen_parameter": 1.33, "slope_cm-1_per_GPa": 5.8, "kinetic_energy_and_motion": "S 60%, Cr 27%; stretches Cr–S"}, {"frequency_cm-1": 313, "symmetry": "A1", "allowed_in": "Raman and infrared", "gruneisen_parameter": 1.42, "slope_cm-1_per_GPa": 6.4, "kinetic_energy_and_motion": "S 54%, Cr 35%; stretches Cr–S"}, {"frequency_cm-1": 317, "symmetry": "B2", "allowed_in": "Raman and infrared", "gruneisen_parameter": 1.56, "slope_cm-1_per_GPa": 7.1, "kinetic_energy_and_motion": "S 62%, Cr 28%; stretches Cr–S"}, {"frequency_cm-1": 337, "symmetry": "A1", "allowed_in": "Raman and infrared", "gruneisen_parameter": 1.34, "slope_cm-1_per_GPa": 6.5, "kinetic_energy_and_motion": "S 97%"}], "bulk_modulus_GPa": 70, "percent_change_of_axes_for_1_percent_of_volume": {"a": 0.4, "b": 0.26, "c": 0.34}}, "ground_state": {"method": "r²SCAN", "program": "dft", "energy_above_hull_meV_per_atom": 12, "magnetic_order": "antiferromagnetic"}, "notes_on_the_results": {"notes": ["A separate calculation of its harmonic spectrum, by frozen waves, found no imaginary mode at its own wavevectors.", "The remaining notes are on the crystal's structure and ground state.", "Without a U, the gap in r²SCAN of a compound with moments on an open d shell can be several times too narrow."]}, "run_times": {"this_property": ["r²SCAN relaxation in a fixed cell, 6 runs (28 atoms, 72 k-points, spin-polarised): from 69 s (3 steps) to 1.7 min (5 steps) on 16 vCPUs (AMD EPYC), summing to 8.0 min.", "r²SCAN finite-difference Γ-point phonons with their ground state, 3 runs (28 atoms, 72 k-points, spin-polarised): 34 to 45 min each on 16 vCPUs (Intel Xeon), summing to 1.9 h.", "Together these used 33 vCPU-hours."]}}